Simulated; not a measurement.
{"formula": "BaTb2S4", "space_group": "Pnma", "property": "point defect", "of": {"defect": "Tb on Ba's site"}, "method": {"name": "r²SCAN+rVV10 supercell at one k-point, searched from several starting structures in PBEsol, corrected for its size, and set against HSE06's band edges, with the 4f electrons of Tb held in the core, as many as Tb³⁺ has", "program": "VASP 6.6.1, with our DFT code for the band edges and the permittivity, and pydefect 0.10.1 for the correction", "known_error": "This sort of defect wasn't checked systematically, but donors' levels deeper than 0.1 eV were 0.4 eV from measured ones on average, and anion vacancies' 0.6 eV; any level at which the 4f shell of Tb gains or loses an electron is missing, and so is any charge that needs one; formation energies were 0.5 eV off for Schottky and Frenkel pairs, nearly all in halides, and a like calculation of neutral oxygen vacancies was 0.8 eV off."}, "notes": ["Charges from +1 to −1 were calculated, in a supercell of 84 atoms whose images lie 12.1 Å apart. There, at one mean-value k-point, away from Γ, VASP relaxed ten defect structures with PBEsol, and then, with r²SCAN+rVV10, the best at each charge that the defect held. A relaxation stops, often at its first step in the second functional, once it is predicted to gain under 4 meV more in the first or 8 meV in the second, and that gain is counted. One that runs out of steps may have up to 50 meV left. The size correction (after Kumagai and Oba) uses a static permittivity of 13.7 to 15.5 by axis.", "The remaining notes are on the crystal's structure and ground state.", "Tb is calculated as trivalent, with its 4f electrons held in the core, so their moment and levels are left out. Its PAW file is pslibrary's, regenerated with an added f projector that was set by agreement with VASP.", "The gap in r²SCAN+rVV10 is usually too narrow, but the 4f levels that are left out, above all Pr's and Tb's, can really lie inside a wide gap, and make the real one narrower still."], "caution": "Some of these results are doubtful; see the notes after them.", "values": {"host_band_gap_eV": 2.58, "stable_charges": [1, 0], "transition_levels": [{"charges": "+1/0", "above_valence_band_eV": 2.55, "below_conduction_band_eV": 0.03, "kind": "shallow donor"}], "formation_energy_with_fermi_level_at_valence_band_top_eV": {"+1": -1.65, "0": 0.9}, "formation_energy_with_fermi_level_in_mid_gap_eV": -0.36, "growth_for_these_energies": {"favours_the_defect": "most", "chemical_potentials_from_elements_at_0_K_eV": {"Tb": -2.09, "Ba": -2.64}, "in_equilibrium_with": ["solid Tb₂S₃ from the Materials Project", "solid Tb₅S₆ from OQMD"]}, "opposite_growth": {"chemical_potentials_from_elements_at_0_K_eV": {"Tb": -6.04, "Ba": -4.7}, "in_equilibrium_with": ["solid BaS from the Materials Project", "solid BaS₃ from the Materials Project"], "adds_to_formation_energy_eV": 1.88}}, "structure": {"cell": {"a": 12.22, "b": 4.044, "c": 14.525}, "sites": [["Ba", "4c", 0.2432, 0.25, 0.1614], ["Tb", "4c", 0.0697, 0.25, 0.392], ["Tb", "4c", 0.0781, 0.25, 0.8979], ["S", "4c", 0.0808, 0.25, 0.5781], ["S", "4c", 0.2916, 0.25, 0.8345], ["S", "4c", 0.3737, 0.25, 0.5229], ["S", "4c", 0.4791, 0.25, 0.2827]], "relaxed_in": "r²SCAN+rVV10", "starting_structure": "a calculated one from the Materials Project"}, "ground_state": {"method": "r²SCAN+rVV10", "program": "our DFT code", "energy_above_hull_meV_per_atom": 0, "magnetic_order_without_4f_moments": "none"}, "notes_on_the_results": {"notes": ["Aligned by the mean electrostatic potential, HSE06's valence-band top lies 0.36 eV below r²SCAN+rVV10's, and its conduction-band bottom 0.18 eV above r²SCAN+rVV10's, whose gap is 2.04 eV with the supercell's settings. The 4f electrons of Tb are held in the core, so any band edge, level or trapping that they would bring is left out. Unless it is said below, a deep level stays put while those edges move, so its depth changes by that edge's shift.", "The level (+1/0) is shallow: no deeper state of its electron was found by a search that began in PBEsol, and a hydrogen-like model with a calculated band mass of 0.49 free-electron masses binds it by roughly 0.032 eV.", "At a charge of +1, it has 8 S at 2.98 to 3.16 Å, where Ba had 8 S at 3.19 to 3.38 Å.", "At a charge of −1 the extra electrons spread widely from each of the search's usual starting structures that settled in PBEsol, whose conduction band lies too low. So four distorted starting structures were relaxed again at a k-point where that band lies 0.69 eV higher. None gave a settled structure with those electrons localised in the gap. A DX centre isn't ruled out.", "With the Fermi level less than 1.65 eV above the valence-band top its energy is below zero, so it would form until it had pushed the Fermi level back.", "Only the nearest neighbours are listed, so longer bonds may be left out. HSE06 often makes so wide a gap too narrow, by a few tenths of an eV or, in the widest, by over 2 eV, so levels may lie further from one edge or both than is given, and one just inside the true gap may be missed. The edges' error also passes into the formation energies of charged states, and of those with a shallow or localised carrier."]}, "run_times": {"this_property": ["Our DFT code, r²SCAN single point (28 atoms, 12 k-points): 29 s on 4 vCPUs (Intel Xeon).", "Our DFT code, r²SCAN single point (28 atoms, 81 k-points): 12 s on 16 vCPUs (Intel Xeon).", "Our DFT code, r²SCAN single point with band energies (28 atoms, 12 k-points, bands at 45 k-points): 22 s on 16 vCPUs (Intel Xeon).", "Our DFT code, r²SCAN single point with band energies, 2 runs (28 atoms, bands at 4 k-points): 35 s (24 k-points) and 40 s (12 k-points) on 4 vCPUs (Intel Xeon).", "Our DFT code, HSE06 single point (28 atoms, 12 k-points): 2.6 min on 32 vCPUs (Intel Xeon).", "Our DFT code, r²SCAN DFPT Γ-point phonons, permittivity and Born charges with their ground state (28 atoms, 24 k-points, 160-point k-mesh for the field's response in a reduced basis): 34 min on 16 vCPUs (Intel Xeon).", "pydefect, finite-size charge corrections, 10 runs: 2 to 3 s each on 4 vCPUs (AMD EPYC), summing to 26 s.", "Its runs, timed or not, include those on the perfect crystal, and any on an element, but not those behind its hull of competing phases."]}}